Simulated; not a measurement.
{"material": "Pd2In", "structure_type": "space group Pnma", "space_group": "Pnma (62)", "method": "Plane-wave PAW DFT, on a perfect, fully ordered crystal. r²SCAN, PBEsol and RPBE each relaxed it at 0 K within its space group, and searched its primitive cell for a lower electronic or magnetic state. Each keeps its own lattice. The main method is r²SCAN, whose lattice and moments any further method takes, with no such search. Spin–orbit coupling is left out unless it's named. The linearised Boltzmann equation was solved with harmonic phonons and their couplings from density-functional perturbation theory. It leaves out thermal expansion, anharmonicity, defects, and scattering by other electrons or by spins. A mean resistivity is that of the mean conductivity. A mean free path is the Fermi surface's ρλ over the resistivity, unless it's weighted by the current.", "lab_check": "This method missed its lab check. At room temperature the main method differed from the measured phonon-limited resistivities of 10 compounds by a factor of 1.6 on average (7 too low). Studies of one compound can differ by 70%. It differed from 16 less certain values, most of which include defects' resistance, by a factor of 1.9 on average (15 too low).", "conventional_cell_by_method": {"r²SCAN": {"a_A": 5.6613, "b_A": 4.2276, "c_A": 8.2858}, "PBEsol": {"a_A": 5.6242, "b_A": 4.179, "c_A": 8.2518}, "RPBE": {"a_A": 5.7823, "b_A": 4.3023, "c_A": 8.4587}}, "primitive_cell_in_r²SCAN": {"vectors_A": [[5.6613, 0.0, 0.0], [0.0, 4.2276, 0.0], [0.0, 0.0, 8.2858]], "fractional_sites": [["Pd", 0.0689, 0.25, 0.2302], ["Pd", 0.4311, 0.75, 0.7302], ["Pd", 0.9311, 0.75, 0.7698], ["Pd", 0.5689, 0.25, 0.2698], ["Pd", 0.1571, 0.25, 0.5721], ["Pd", 0.3429, 0.75, 0.0721], ["Pd", 0.8429, 0.75, 0.4279], ["Pd", 0.6571, 0.25, 0.9279], ["In", 0.1767, 0.25, 0.8999], ["In", 0.3233, 0.75, 0.3999], ["In", 0.8233, 0.75, 0.1001], ["In", 0.6767, 0.25, 0.6001]]}, "by_method": {"r²SCAN": {"resistivity_uohm_cm": {"295 K": {"along a": 23.2, "along b": 9.89, "along c": 7.27, "mean": 10.7}, "373 K": {"along a": 29.4, "along b": 12.6, "along c": 9.25, "mean": 13.5}, "673 K": {"along a": 52.0, "along b": 22.5, "along c": 16.6, "mean": 24.2}}, "at_295_K": {"mean_free_path_nm": {"along a": 9.5, "along b": 11.2, "along c": 13.8}, "current_weighted_mean_free_path_nm": {"along a": 11.3, "along b": 12.8, "along c": 15.9}}, "on_the_0_K_Fermi_surface": {"electron_phonon_coupling": 0.261, "transport_coupling": {"along a": 0.281, "along b": 0.248, "along c": 0.266}, "log_mean_phonon_meV": 10.9, "squared_plasma_energy_eV2": {"along a": 13.5, "along b": 28.7, "along c": 41.4}}}, "PBEsol": {"resistivity_uohm_cm": {"295 K": {"along a": 25.4, "along b": 10.3, "along c": 7.16, "mean": 10.9}, "373 K": {"along a": 32.2, "along b": 13.2, "along c": 9.14, "mean": 13.9}, "673 K": {"along a": 56.5, "along b": 23.6, "along c": 16.5, "mean": 24.9}}, "at_295_K": {"mean_free_path_nm": {"along a": 9.34, "along b": 10.7, "along c": 13.7}, "current_weighted_mean_free_path_nm": {"along a": 11.1, "along b": 12.5, "along c": 16.0}}, "on_the_0_K_Fermi_surface": {"electron_phonon_coupling": 0.239, "transport_coupling": {"along a": 0.261, "along b": 0.231, "along c": 0.249}, "log_mean_phonon_meV": 11.5, "squared_plasma_energy_eV2": {"along a": 11.5, "along b": 25.7, "along c": 39.5}}}, "RPBE": {"resistivity_uohm_cm": {"295 K": {"along a": 28.7, "along b": 11.7, "along c": 8.38, "mean": 12.5}, "373 K": {"along a": 36.3, "along b": 14.9, "along c": 10.6, "mean": 15.9}, "673 K": {"along a": 63.9, "along b": 26.4, "along c": 19.0, "mean": 28.3}}, "at_295_K": {"mean_free_path_nm": {"along a": 8.57, "along b": 9.98, "along c": 12.6}, "current_weighted_mean_free_path_nm": {"along a": 10.2, "along b": 11.4, "along c": 14.5}}, "on_the_0_K_Fermi_surface": {"electron_phonon_coupling": 0.268, "transport_coupling": {"along a": 0.285, "along b": 0.253, "along c": 0.269}, "log_mean_phonon_meV": 10.1, "squared_plasma_energy_eV2": {"along a": 11.0, "along b": 24.2, "along c": 35.9}}}, "r²SCAN with spin–orbit coupling": {"resistivity_uohm_cm": {"295 K": {"along a": 24.7, "along b": 10.4, "along c": 7.52, "mean": 11.1}, "373 K": {"along a": 31.3, "along b": 13.3, "along c": 9.59, "mean": 14.2}, "673 K": {"along a": 55.4, "along b": 23.6, "along c": 17.2, "mean": 25.3}}, "at_295_K": {"mean_free_path_nm": {"along a": 9.23, "along b": 10.8, "along c": 13.5}, "current_weighted_mean_free_path_nm": {"along a": 11.0, "along b": 12.3, "along c": 15.5}}, "on_the_0_K_Fermi_surface": {"electron_phonon_coupling": 0.265, "transport_coupling": {"along a": 0.284, "along b": 0.251, "along c": 0.27}, "log_mean_phonon_meV": 10.9, "squared_plasma_energy_eV2": {"along a": 12.8, "along b": 27.5, "along c": 40.5}}}}, "mean_resistivity_at_295_K": {"range_across_methods_as_percent_of_their_mean": 17.0, "over_copper's_in_the_same_functional": {"r²SCAN": 6.42, "PBEsol": 6.71, "RPBE": 6.72, "r²SCAN with spin–orbit coupling": 6.72}}, "convergence_in_r²SCAN_at_295_K": {"meshes": {"electrons": [12, 15, 8], "phonons": [3, 3, 2], "scattering": [12, 16, 8]}, "compared_with": "only a scattering mesh of half the divisions", "largest_change_of_the_resistivity_along_an_axis_percent": -0.6}, "run_times": ["r²SCAN relaxation of the crystal, with a search for lower electronic states, in the DFT code (12 atoms): 150 s on 32 vCPUs (AMD EPYC).", "PBEsol relaxation of the crystal, with a search for lower electronic states, in the DFT code (12 atoms): 194 s on 32 vCPUs (AMD EPYC 9755).", "RPBE relaxation of the crystal, with a search for lower electronic states, in the DFT code (12 atoms): 267 s on 32 vCPUs (Intel Xeon).", "r²SCAN phonons and phonon-limited resistivity, in the DFT code, 2 runs (12 atoms): 217 to 235 s each on one H100.", "PBEsol phonons and phonon-limited resistivity, in the DFT code, 2 runs (12 atoms): 2,533 to 7,388 s each on 32 vCPUs (AMD EPYC 9755, Intel Xeon).", "RPBE phonons and phonon-limited resistivity, in the DFT code (12 atoms): 133 s on one H100.", "r²SCAN with spin–orbit coupling phonons and phonon-limited resistivity, in the DFT code, in which at least one calculation stopped for want of memory, 2 runs: 19,235 to 37,660 s each on 32 vCPUs (AMD EPYC, Intel Xeon).", "r²SCAN with spin–orbit coupling phonons and phonon-limited resistivity, in the DFT code, 2 runs (12 atoms): 1,790 to 2,033 s each on one H100.", "RPBE phonons and phonon-limited resistivity, in the DFT code (12 atoms): 2,033 s on 32 vCPUs (AMD EPYC)."]}